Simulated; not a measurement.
{"formula": "Pt3CuSn", "space_group": "C2/c", "property": "Mössbauer parameters", "of": {"nucleus": "119Sn"}, "method": {"name": "r²SCAN", "program": "dft", "known_error": "In our tests its isomer shifts missed 27 measured ones by 0.12 mm/s on average, and its splittings were typically a quarter off, and too large for tin(II)."}, "notes": ["The parameters are for atoms at rest. Velocities are for the γ ray of 23.87 keV. The splitting has the sign of eQVzz, for the excited level's tabulated quadrupole moment Q of −132 mb (Stone, IAEA, INDC(NDS)-0833, 2021).", "The isomer shift is against CaSnO₃ or SnO₂, from the density at the nucleus by a straight line that is fitted to the measured shifts of 27 sites. How well it ranks similar crystals hasn't been tested.", "Spin–orbit coupling is left out, which can move the gradients at and beside Pt and Sn. In our tests it moved some heavy elements' by next to nothing, and Bi's in Bi₂Se₃ by over half."], "structure": {"cell": {"a": 4.602, "b": 15.121, "c": 4.617, "beta": 104.39}, "sites": [["Pt", "4e", 0, 0.0546, 0.25], ["Pt", "4e", 0, 0.2496, 0.25], ["Pt", "4e", 0, 0.4425, 0.25], ["Cu", "4e", 0, 0.8562, 0.25], ["Sn", "4e", 0, 0.6496, 0.25]], "relaxed_in": "r²SCAN", "starting_structure": "a calculated one from the Alexandria database"}, "values": {"sites": {"Sn": {"isomer_shift_mm_per_s": 1.2, "quadrupole_splitting_mm_per_s": 0.5, "Vzz_1e21_V_per_m2": -5.89, "asymmetry": 0.35, "Vzz_axis": "at 48° to its shortest bond (to Pt)"}}}, "ground_state": {"method": "r²SCAN", "program": "dft", "energy_above_hull_meV_per_atom": 56, "magnetic_order": "none"}, "notes_on_the_results": {"notes": ["By Löwdin's projections, Sn's valence shell holds 1.36 s and 2.83 p electrons, of which the p orbital along the axis of Vzz holds 0.98 electrons, and the two across it 0.93 each on average. These counts move charge from anions to cations, so they compare only between sites with like neighbours, and to about 0.03 electron. In our tests an imbalance of under 0.2 electron followed the gradient poorly. In a few test crystals an s electron was worth about +3.6 mm/s of shift, and a p electron −0.4."]}, "run_times": {"this_property": ["r²SCAN single point with electric field gradients, 2 runs (10 atoms): 21 s (1,260 k-points) and 50 s (2,592 k-points) on 16 vCPUs (AMD EPYC).", "r²SCAN single point (10 atoms, 675 k-points): 31 s on 16 vCPUs (AMD EPYC).", "Together these used 27 vCPU-minutes."]}}